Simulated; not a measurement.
{"formula": "Sr3UO2(TeO3)4", "space_group": "C2/c", "property": "relaxed structure and formation energy", "method": {"name": "r²SCAN", "program": "dft", "known_error": "On compounds of Pa to Cm in our tests, with or without rVV10, it missed over 50 measured formation enthalpies by 0.07 to 0.08 eV per atom and 147 volumes by 2.2% on average. Its competing phases and elements may have used any of our builds. Put on one zero, their energies agreed within 0.13 meV per atom in nine of ten, but about one magnetic run in fifty ended in another state."}, "notes": ["The values with spin–orbit coupling rest on a further run, with no atom moved. All the others leave it out. With Pa to Cm we haven't tested the coupling's effect on the formation energy against measurement, and it can differ much between functionals and between programs.", "The hull is built from a list of measured and predicted phases of these elements, in the same method. Most of those were relaxed by a learned potential and then loosely by DFT, which in a few left the potential's cell as it was.", "In our tests the cohesive energies of Th to Cm missed by up to 1 eV per atom.", "A label such as Sr1 counts that element's sites, in the structure's order.", "Our list of phases has no other structure of this formula, so none was compared.", "Uranium has no stable isotope, so this crystal is radioactive.", "Where empty 5f levels set the gap, that in r²SCAN can be far narrower than a hybrid functional's, and we haven't tested it against measurement.", "With spin–orbit coupling a gap in r²SCAN is usually too narrow, so it needn't be nearer the real one than the gap without."], "caution": "Some of these results are doubtful; see the notes after them.", "structure": {"cell": {"a": 20.728, "b": 5.677, "c": 13.18, "beta": 93.81}, "sites": [["Sr", "4e", 0, 0.7205, 0.25], ["Sr", "8f", 0.0602, 0.2319, 0.057], ["U", "4c", 0.25, 0.25, 0], ["Te", "8f", 0.1009, 0.2759, 0.3708], ["Te", "8f", 0.1735, 0.2894, 0.6624], ["O", "8f", 0.0407, 0.4933, 0.4136], ["O", "8f", 0.0445, 0.0202, 0.3838], ["O", "8f", 0.0883, 0.3653, 0.2341], ["O", "8f", 0.0917, 0.169, 0.6343], ["O", "8f", 0.1699, 0.4752, 0.0592], ["O", "8f", 0.1929, 0.1562, 0.8965], ["O", "8f", 0.2172, 0.0517, 0.5938]], "relaxed_in": "r²SCAN", "before_relaxation": {"source": "a measured one from the Crystallography Open Database", "space_group": "C2/c", "cell": {"a": 20.54, "b": 5.655, "c": 13.101, "beta": 94.42}, "sites": [["Sr", "4e", 0, 0.7222, 0.25], ["Sr", "8f", 0.0608, 0.2318, 0.058], ["U", "4c", 0.25, 0.25, 0], ["Te", "8f", 0.1014, 0.2758, 0.3727], ["Te", "8f", 0.1749, 0.2875, 0.6639], ["O", "8f", 0.041, 0.4942, 0.4136], ["O", "8f", 0.0444, 0.0207, 0.3844], ["O", "8f", 0.0901, 0.3628, 0.2355], ["O", "8f", 0.0924, 0.1697, 0.6353], ["O", "8f", 0.171, 0.4753, 0.0615], ["O", "8f", 0.1911, 0.1579, 0.898], ["O", "8f", 0.2185, 0.0508, 0.5956]]}}, "values": {"formation_energy_eV_per_atom": -2.217, "energy_above_hull_meV_per_atom": 0, "cohesive_energy_eV_per_atom": 4.93, "band_gap_eV": 2.22, "gap_is_direct": true, "least_direct_gap_eV": 2.22, "density_g_per_cm3": 5.3, "volume_Å3_per_atom": 17.59, "magnetic_order": "none", "formation_energy_with_spin_orbit_eV_per_atom": -2.215, "band_gap_with_spin_orbit_eV": 2.09, "least_direct_gap_with_spin_orbit_eV": 2.09, "dimensions_of_bonding": 3, "is_polar": false, "nearest_neighbours_Å": {"U–O": 1.82, "Te–O": 1.84, "Sr–O": 2.46}, "neighbours": {"Sr1": "8 O at 2.58 to 2.74 Å", "Sr2": "7 O at 2.46 to 2.70 Å", "U": "6 O (2 at 1.82, 2 at 2.24 and 2 at 2.27 Å, the nearest two 180° apart) [UO₆ octahedron, uneven bonds]", "Te1 and Te2": "3 O at 1.84 to 1.91 Å [TeO₃ trigonal pyramid]", "O1 and O2": "1 Te at 1.87 to 1.88 Å and 3 Sr at 2.46 to 2.70 Å", "O3 and O4": "1 Te at 1.84 to 1.87 Å and 2 Sr at 2.49 to 2.74 Å", "O5": "1 Te at 1.91 Å, 1 U at 2.27 Å and 1 Sr at 2.66 Å", "O6": "1 U at 1.82 Å", "O7": "1 Te at 1.89 Å and 1 U at 2.24 Å"}, "shortest_distances_of_other_pairs_Å": {"Sr–Sr": 3.86}, "lowest_mixture_of_other_formulas": [{"formula": "SrTe2O5", "space_group": "P2_1/c", "share_of_atoms": 0.727, "formation_energy_eV_per_atom": -1.747, "structure_is_by_analogy": true}, {"formula": "SrUO4", "space_group": "R-3m", "share_of_atoms": 0.273, "formation_energy_eV_per_atom": -3.451, "structure_is_from": "the Materials Project"}], "energy_above_that_mixture_meV_per_atom": -5}, "measured": ["Measured at 193 K: a = 20.540 Å, b = 5.655 Å, c = 13.101 Å and β = 94.42° (Almond and Albrecht-Schmitt, Inorganic Chemistry, 2002; COD 4318735). The relaxed volume is 2.0% larger. In the measured cell, the relaxed fractional coordinates put every atom within 0.05 Å of its measured place.", "Measured: volume 17.24 Å³/atom (193 K, diffraction)."], "notes_on_the_results": {"notes": ["DFT reaches this structure both by itself and after a learned potential has taken the relaxation's first steps. No distortion of lower symmetry was looked for, except any that an order of spins or orbitals brings, so the crystal may be unstable against one.", "Through its 8 O, Sr1 shares edges with 6 Sr and 2 Te, and corners with 4 Te. Through its 7 O, Sr2 shares edges with 5 Sr and 1 Te, and corners with 1 U and 5 Te. Through its 6 O, U shares corners with 2 Sr and 4 Te. Through its 3 O, Te1 shares edges with 2 Sr, and corners with 4 Sr. Through its 3 O, Te2 shares corners with 3 Sr and 2 U.", "The formation energy is relative to fcc Sr (ferromagnetic in r²SCAN, unlike the real metal; the moments lower that metal by about 8 meV per Sr atom), α-U, trigonal Te and O₂ molecules.", "The relaxed crystal is itself among the listed phases, one from the Materials Project, and the Materials Project or the COD lists a sample in its space group.", "No moments survive from a start with parallel spins.", "The band gap is direct, at a point near k = (0, 0.37, 0). The conduction bands are as low at the zone-boundary point k = (0.5, 0.5, −0.5), to within 0.01 eV. Here k is in the reciprocal axes of the conventional cell.", "Its band edges weren't searched for again with spin–orbit coupling, so its gap with that may be too wide."]}, "run_times": {"relaxation_and_ground_state": ["The learned potential PET-OMat, first guess at the structure, which DFT may not use (44 atoms): 22 s on 4 vCPUs (Intel Xeon).", "r²SCAN single point, 3 runs (44 atoms): from 17 s (15 k-points, spin-polarised) to 23 s (60 k-points) on 16 vCPUs (AMD EPYC), summing to 57 s.", "r²SCAN single point (44 atoms, 10 k-points): 22 s on 4 vCPUs (AMD EPYC).", "r²SCAN relaxation, 2 runs (44 atoms): 82 s (10 k-points, 7 steps) and 2.4 min (15 k-points, 11 steps) on 16 vCPUs (AMD EPYC).", "r²SCAN single point with band energies, 2 runs (44 atoms, 15 k-points): 16 s (bands at 29 k-points) and 30 s (bands at 25 k-points) on 16 vCPUs (AMD EPYC).", "r²SCAN+SOC single point with band energies (44 atoms, 10 k-points, bands at 10 k-points): 45 s on 16 vCPUs (AMD EPYC).", "Together these used 1.7 vCPU-hours."]}}